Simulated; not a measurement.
{"series": "H beside W on the Ga site of amorphous InGaZnO₄ in a stack of amorphous Al₂O₃ on amorphous InGaZnO₄, by its depth at interface 1, amorphous InGaZnO₄ under amorphous Al₂O₃", "what_changes": "its depth, and with it the local bonds and strain, which differ from site to site", "about": "These values are gathered from the members' own records, and the series may have further members that aren't given here. A pair of members is compared in the methods that have both. The methods disagree on it if two put it in opposite orders, each by more than any stated margin, and it's otherwise too close to tell if one is within that margin. Signs are counted likewise. A percentage is null where the mean size is within the margin. Agreement between methods doesn't show that they're right.", "quantities": [{"quantity": "the binding energy against the free atoms or radicals, in eV, with the Fermi level at mid-gap in amorphous InGaZnO₄", "methods_and_checks": ["Plane-wave PAW DFT, with waves that fade out about a cutoff of 510 eV and end at 561, the one k-point (¼, ¼, ¼) and 0.01 eV of Gaussian smearing. The meta-GGA r²SCAN and the screened hybrid HSE06 each relaxed all the atoms, at a fixed lattice. The learned potential PET-MAD proposed the forms. Each defect is in its lowest held charge, and a group such as OH is whole unless a note says otherwise. A layer's band edges are calculated apart, in the same functional on a k-mesh, and lined up by the potential at its inner atoms. They are the bulk material's, and lack a thin layer's confinement, though a monolayer's are those of the lone sheet. A crystal's have r²SCAN's shift from spin–orbit coupling, which nothing else has, and a glass's lie in the tails of its bands. Against 10 measured activation energies of H₂'s reaction with dangling bonds and of the H's loss, with zero-point terms, HSE06 was 0.35 eV off on average (16% of their size). That missed our marks, but beat predicting no change between like cases. The others' mean misses were: HISS 0.36 eV (17%), r²SCAN 0.39 eV (18%). At the Si and Ge of a channel, its barriers counted from H₂ in the gas were on average 0.33 eV too low (21%), and its energies to free an H atom 0.48 eV too high (18%). Some of the measured barriers count from H₂ dissolved in the oxide, which could move that first error by 0.1 eV (6%) either way. Those are all in Si, SiGe, SiC or SiO₂, and no other material's, passivant's or step's energy was checked. r²SCAN's anharmonic X–H stretches were on average 2.6% from 12 measured ones, some of them on free surfaces. That failed our check, as it did no better between like cases than predicting no change. Against 10 measured levels of dangling bonds at Si and SiC under SiO₂, HSE06 was 0.58 eV off on average (28% of the gap). That failed our check, as it did no better between like cases than predicting no change. On Si its +1/0 levels were on average 0.31 eV too low (28%), and its 0/−1 levels 0.13 eV too high (12%). On SiC those of a C adatom over a second-layer C, which may not be the measured centre, were 2.01 eV too high (62%). Against 46 measured levels of main-group defects in bulk crystals, placed in the middle of such stacks' channels, HSE06 gave a value for 43, and was 0.13 eV off on average (7% of the gap). That missed our marks, but beat predicting no change between like cases. Against 24 measured levels of transition metals placed likewise, HSE06 was 0.18 eV off on average (13% of the gap). That passed our check. Against 9 measured levels in insulators, which are less surely assigned, HSE06 gave a value for 7, and was 0.54 eV off on average (8% of the insulator's calculated gap), mostly too low. That missed our marks, but beat predicting no change between like cases. Against 36 measured valence offsets at insulators, HSE06 was 0.73 eV off on average (36% of their size), mostly too low. That missed our marks, but beat predicting no change between like cases. HSE06's isotropic hyperfine couplings were a median of 22% from 9 measured ones. That missed our marks, but beat predicting no change between like cases. For amorphous Al₂O₃ on amorphous InGaZnO₄, the HSE06 barrier for holes from amorphous InGaZnO₄ into amorphous Al₂O₃, as a mean over its interfaces, is 1.21 eV (127%) under one laboratory's measurement, and has the opposite sign, so which side's band edge is the higher is probably wrong here."], "members": [{"member": "at a depth of 0.5 Å (Ga14, which was bonded to four O)", "note": "At mid-gap HSE06 has the charge +3 when bare, and +4 with the passivant. In HSE06's charge +4 and +3 the passivant isn't bonded to W271, as it is in the rest. A level between the two sorts moves the passivant, which may have a barrier. Bare: In HSE06's charge +3 the stack has rebonded well beyond the defect, and an atom over 5 Å away has moved by over 1 Å. Its energy and levels include that rearrangement. With the passivant: In HSE06 these atoms have left their sites in the clean stack, by up to 2.0 Å: in charge +2, Zn44 and O266. The energies and levels of such a charge include that rearrangement. With the passivant: In HSE06's charge +4 the stack has rebonded well beyond the defect, and an atom over 5 Å away has moved by over 1 Å. Its energy and levels include that rearrangement."}, {"member": "at a depth of 2.4 Å (Ga3, which was bonded to five O)", "note": "At mid-gap HSE06 has the charge +3 when bare, and +4 with the passivant.", "HSE06": 4.35, "HISS": 4.51, "r²SCAN": 3.94}, {"member": "at a depth of 6.7 Å (Ga1, which was bonded to four O)", "note": "At mid-gap HSE06 has the charge +3 when bare, and +4 with the passivant. Bare: In HSE06's charge +3 the stack has rebonded well beyond the defect, and an atom over 5 Å away has moved by over 1 Å. Its energy and levels include that rearrangement. With the passivant: In HSE06 these atoms have left their sites in the clean stack, by up to 2.1 Å: in charge +4, Zn60. The energies and levels of such a charge include that rearrangement."}]}, {"quantity": "the energy that passivation takes up, in eV, with atoms exchanged with their elements and the Fermi level at mid-gap in amorphous InGaZnO₄", "methods_and_checks": ["Plane-wave PAW DFT, with waves that fade out about a cutoff of 510 eV and end at 561, the one k-point (¼, ¼, ¼) and 0.01 eV of Gaussian smearing. The meta-GGA r²SCAN and the screened hybrid HSE06 each relaxed all the atoms, at a fixed lattice. The learned potential PET-MAD proposed the forms. Each defect is in its lowest held charge, and a group such as OH is whole unless a note says otherwise. A layer's band edges are calculated apart, in the same functional on a k-mesh, and lined up by the potential at its inner atoms. They are the bulk material's, and lack a thin layer's confinement, though a monolayer's are those of the lone sheet. A crystal's have r²SCAN's shift from spin–orbit coupling, which nothing else has, and a glass's lie in the tails of its bands. Against 10 measured activation energies of H₂'s reaction with dangling bonds and of the H's loss, with zero-point terms, HSE06 was 0.35 eV off on average (16% of their size). That missed our marks, but beat predicting no change between like cases. The others' mean misses were: HISS 0.36 eV (17%), r²SCAN 0.39 eV (18%). At the Si and Ge of a channel, its barriers counted from H₂ in the gas were on average 0.33 eV too low (21%), and its energies to free an H atom 0.48 eV too high (18%). Some of the measured barriers count from H₂ dissolved in the oxide, which could move that first error by 0.1 eV (6%) either way. Those are all in Si, SiGe, SiC or SiO₂, and no other material's, passivant's or step's energy was checked. r²SCAN's anharmonic X–H stretches were on average 2.6% from 12 measured ones, some of them on free surfaces. That failed our check, as it did no better between like cases than predicting no change. Against 10 measured levels of dangling bonds at Si and SiC under SiO₂, HSE06 was 0.58 eV off on average (28% of the gap). That failed our check, as it did no better between like cases than predicting no change. On Si its +1/0 levels were on average 0.31 eV too low (28%), and its 0/−1 levels 0.13 eV too high (12%). On SiC those of a C adatom over a second-layer C, which may not be the measured centre, were 2.01 eV too high (62%). Against 46 measured levels of main-group defects in bulk crystals, placed in the middle of such stacks' channels, HSE06 gave a value for 43, and was 0.13 eV off on average (7% of the gap). That missed our marks, but beat predicting no change between like cases. Against 24 measured levels of transition metals placed likewise, HSE06 was 0.18 eV off on average (13% of the gap). That passed our check. Against 9 measured levels in insulators, which are less surely assigned, HSE06 gave a value for 7, and was 0.54 eV off on average (8% of the insulator's calculated gap), mostly too low. That missed our marks, but beat predicting no change between like cases. Against 36 measured valence offsets at insulators, HSE06 was 0.73 eV off on average (36% of their size), mostly too low. That missed our marks, but beat predicting no change between like cases. HSE06's isotropic hyperfine couplings were a median of 22% from 9 measured ones. That missed our marks, but beat predicting no change between like cases. For amorphous Al₂O₃ on amorphous InGaZnO₄, the HSE06 barrier for holes from amorphous InGaZnO₄ into amorphous Al₂O₃, as a mean over its interfaces, is 1.21 eV (127%) under one laboratory's measurement, and has the opposite sign, so which side's band edge is the higher is probably wrong here."], "members": [{"member": "at a depth of 0.5 Å (Ga14, which was bonded to four O)", "note": "At mid-gap HSE06 has the charge +3 when bare, and +4 with the passivant. In HSE06's charge +4 and +3 the passivant isn't bonded to W271, as it is in the rest. A level between the two sorts moves the passivant, which may have a barrier. Bare: In HSE06's charge +3 the stack has rebonded well beyond the defect, and an atom over 5 Å away has moved by over 1 Å. Its energy and levels include that rearrangement. With the passivant: In HSE06 these atoms have left their sites in the clean stack, by up to 2.0 Å: in charge +2, Zn44 and O266. The energies and levels of such a charge include that rearrangement. With the passivant: In HSE06's charge +4 the stack has rebonded well beyond the defect, and an atom over 5 Å away has moved by over 1 Å. Its energy and levels include that rearrangement."}, {"member": "at a depth of 2.4 Å (Ga3, which was bonded to five O)", "note": "At mid-gap HSE06 has the charge +3 when bare, and +4 with the passivant.", "HSE06": -2.09, "HISS": -2.25, "r²SCAN": -1.61}, {"member": "at a depth of 6.7 Å (Ga1, which was bonded to four O)", "note": "At mid-gap HSE06 has the charge +3 when bare, and +4 with the passivant. Bare: In HSE06's charge +3 the stack has rebonded well beyond the defect, and an atom over 5 Å away has moved by over 1 Å. Its energy and levels include that rearrangement. With the passivant: In HSE06 these atoms have left their sites in the clean stack, by up to 2.1 Å: in charge +4, Zn60. The energies and levels of such a charge include that rearrangement."}]}]}